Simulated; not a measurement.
{"formula": "V6CuAl5", "space_group": "Immm", "property": "altermagnetism and spin splitting", "method": {"name": "r²SCAN", "program": "dft", "known_error": "Its classing of a given order agreed with a second analysis for all 137 antiferromagnets in our tests, so it is as sure as the calculated order and structure."}, "notes": ["In the calculated order, spins are opposed in all of the V2–V2 pairs at 2.65 Å and in all of the V1–V2 pairs at 2.68 Å. An element's sites are numbered as they come in the structure. The real crystal's pattern can be another.", "The remaining notes are on the crystal's structure and ground state.", "r²SCAN can give a metal moments that are too large, or that the real one lacks, and can choose the wrong order.", "r²SCAN's large moments on V made several metals' volumes over 5% too large in our tests."], "values": {"is_altermagnet": false, "largest_spin_moment_within_a_sphere_μB": 1.7}, "structure": {"cell": {"a": 4.026, "b": 8.125, "c": 10.488}, "sites": [["V", "4g", 0, 0.2667, 0], ["V", "8l", 0, 0.2433, 0.3319], ["Cu", "2b", 0, 0.5, 0.5], ["Al", "2c", 0.5, 0.5, 0], ["Al", "4i", 0, 0, 0.1475], ["Al", "4j", 0.5, 0, 0.3238]], "relaxed_in": "r²SCAN", "starting_structure": "a calculated one from the Alexandria database"}, "ground_state": {"method": "r²SCAN", "program": "dft", "energy_above_hull_meV_per_atom": 0, "magnetic_order": "antiferromagnetic"}, "notes_on_the_results": {"notes": ["It isn't an altermagnet, since an inversion takes one spin's atoms to the other's, which makes the two spins' bands the same at every k-point. None of the orders that were searched is one."]}}